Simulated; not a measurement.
{"formula": "C4H6N4O", "space_group": "P2_1/c", "property": "orbital make-up of the electronic states", "method": {"name": "r²SCAN+rVV10, with Löwdin's projections of the states", "program": "our DFT code", "known_error": "In our tests on 61 crystals, our DFT code and VASP agreed within 0.05 eV on a centre and 1 point on a share nine times in ten, but another choice of orbitals often changes a share by 10 to 60% of itself, and typically moves a centre by 0.1 eV, or by 0.3 for an early metal's d and 0.7 for a metal's p."}, "notes": ["Our DFT code projects the states on free atoms' orbitals, made orthogonal by Löwdin's method, and our own script averages over energy, so counts and shares are approximate.", "A shell's centre is the mean energy of the middle 80% of its filled states, over all its element's atoms, and its marks are the means around their 10% and 90% points. Its count includes its share of the bonds, so a formally empty shell has one too.", "Energies are from the valence-band top, and states are counted down to −12 eV. A shell may have gaps between its marks, so its centre is a mean and needn't be a level. Weight in a distant band can pull a mark far out, and the centre too.", "The shares of the highest filled and the lowest empty state are means over any states that are degenerate with them. Those within 0.3 eV can differ, since a flatter band nearby can outweigh that state.", "The rest of the states lies in shells that aren't named, such as most elements' outer s, or in no orbital, as between the atoms.", "The remaining notes are on the crystal's structure and ground state.", "In a crystal of molecules, the gap in r²SCAN+rVV10 was typically 35 to 45% narrower than by G₀W₀ in our tests."], "caution": "Some of these results are doubtful; see the notes after them.", "structure": {"cell": {"a": 5.002, "b": 13.117, "c": 8.495, "beta": 96.86}, "sites": [["C", "4e", 0.0549, 0.1072, 0.3567], ["C", "4e", 0.1405, 0.148, 0.5048], ["C", "4e", 0.1701, 0.6514, 0.242], ["C", "4e", 0.2056, 0.0297, 0.2967], ["H", "4e", 0.0728, 0.1118, 1.0029], ["H", "4e", 0.2134, 0.1328, 0.8335], ["H", "4e", 0.2384, 0.0184, 0.9198], ["H", "4e", 0.2648, 0.751, 0.0697], ["H", "4e", 0.4127, 0.1157, 0.0078], ["H", "4e", 0.461, 0.7405, 0.7528], ["O", "4e", 0.2291, 0.6233, 0.3854], ["N", "4e", 0.2071, 0.1869, 0.6266], ["N", "4e", 0.2339, 0.0958, 0.9417], ["N", "4e", 0.3149, 0.7233, 0.1804], ["N", "4e", 0.3252, 0.5343, 0.741]], "relaxed_in": "r²SCAN+rVV10", "starting_structure": "a measured one from the Crystallography Open Database"}, "values": {"filled_shells": {"C 2p": {"electrons_per_atom": 2.4, "centre_eV": -5.66, "lower_mark_eV": -10.1, "upper_mark_eV": -1.7}, "H 1s": {"electrons_per_atom": 0.5, "centre_eV": -8.3, "lower_mark_eV": -9.9, "upper_mark_eV": -6.5}, "O 2p": {"electrons_per_atom": 4.8, "centre_eV": -3.66, "lower_mark_eV": -7.7, "upper_mark_eV": -1.8}, "N 2p": {"electrons_per_atom": 3.9, "centre_eV": -5.36, "lower_mark_eV": -9.0, "upper_mark_eV": -1.6}}, "shares_within_0.3_eV_of_the_valence_band_top_percent": {"N 2p": 51, "C 2p": 44, "O 2p": 4, "the rest": 1}, "shares_within_0.3_eV_of_the_conduction_band_bottom_percent": {"C 2p": 46, "N 2p": 39, "O 2p": 3, "H 1s": 2, "the rest": 10}, "shares_of_the_highest_filled_state_percent": {"N 2p": 51, "C 2p": 45, "O 2p": 2, "the rest": 1}, "shares_of_the_lowest_empty_state_percent": {"C 2p": 44, "N 2p": 42, "H 1s": 2, "O 2p": 1, "the rest": 12}}, "ground_state": {"method": "r²SCAN+rVV10", "program": "our DFT code", "energy_above_hull_meV_per_atom": 158, "magnetic_order": "none"}, "notes_on_the_results": {"notes": ["What a shell has below the lowest energy that is counted, as in the 2s bands of N, O and F, is left out, so its count can be short. That limit may run through a band here, so the marks and centres of C 2p may depend on it.", "The remaining notes are on the crystal's structure and ground state.", "Another structure of this formula, a measured one (COD 2018079) in space group P2_1/c too, made of separate C₄H₆ON₄ molecules, lies 97 meV per atom below the crystal."]}, "run_times": {"this_property": ["Our DFT code, r²SCAN+rVV10 single point with density of states (60 atoms, 45 k-points, 385-point k-mesh for the density of states): 1.8 min on 16 vCPUs (Intel Xeon)."]}}